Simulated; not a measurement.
{"formula": "Cs2KTiF6", "space_group": "Immm", "property": "relaxed structure and formation energy", "method": {"name": "r²SCAN+U (U = 1.4 eV on Ti)", "program": "dft", "known_error": "On oxides and halides with a U in our tests, it missed measured formation enthalpies by 0.03 eV per atom and volumes by 1% on average. Its competing phases and elements may have used one too. Put on one zero, their energies agreed within 0.13 meV per atom in nine of ten, but about one magnetic run in fifty ended in another state."}, "notes": ["A learned potential took the relaxation's first steps, and DFT finished it. No distortion of lower symmetry was looked for, except any that an order of spins or orbitals brings, so the crystal may be unstable against one.", "The hull is built from a list of measured and predicted phases of these elements, in the same method. Most of those were relaxed by a learned potential and then loosely by DFT, which in a few left the potential's cell as it was.", "The energies of the metals with a U, and of O₂, F₂ and Cl₂, each have a shift that is fitted to measured formation enthalpies.", "In our tests on fluorides of Cr and Co, the method favoured the metal's higher valence by about 0.2 eV per metal atom, which bears on the energy above the hull.", "A label such as F1 counts that element's sites, in the structure's order.", "The formation energy is relative to bcc Cs, bcc K, Ti's fitted energy and F₂'s fitted energy.", "In our tests on five chlorides and bromides, the gap in r²SCAN with a U was up to 1.5 eV too narrow. We have tested no fluoride, whose gap may be several eV too narrow.", "r²SCAN+U can choose the wrong magnetic order, or give one to a crystal that really has none.", "A U can give moments to a compound with one d electron that really has none, as it does the metal SrVO₃, and VO₂, whose ions really pair.", "With a U, an order of the d orbitals can distort a crystal far more than it really does."], "caution": "Some of these results are doubtful; see the notes after them.", "values": {"formation_energy_eV_per_atom": -3.382, "energy_above_hull_meV_per_atom": 0, "band_gap_eV": 1.98, "gap_is_direct": true, "least_direct_gap_eV": 1.98, "density_g_per_cm3": 4.11, "volume_Å3_per_atom": 18.88, "magnetic_order": "ferromagnetic", "kind_of_order_is_decided_in_this_method": false, "net_moment_μB_per_formula_unit": 1.0, "dimensions_of_bonding": 3, "is_polar": false, "nearest_neighbours_Å": {"Ti–F": 1.97, "K–F": 2.57, "Cs–F": 3.2}, "neighbours": {"Cs": "12 F (2 at 3.20, 4 at 3.23 and 6 at 3.25 Å) [CsF₁₂ cuboctahedron]", "K": "6 F at 2.57 Å [KF₆ octahedron]", "Ti": "6 F (4 at 1.97 and 2 at 2.01 Å) [TiF₆ octahedron]", "F1": "1 Ti at 2.01 Å, 1 K at 2.57 Å and 4 Cs (2 at 3.20 and 2 at 3.25 Å)", "F2": "1 Ti at 1.97 Å, 1 K at 2.57 Å and 4 Cs (2 at 3.23 and 2 at 3.25 Å)"}, "shortest_distances_of_other_pairs_Å": {"Cs–Ti": 3.92, "Cs–K": 3.93}, "lowest_mixture_of_other_formulas": [{"formula": "Cs3TiF6", "space_group": "Immm", "share_of_atoms": 0.667, "formation_energy_eV_per_atom": -3.321, "structure_is_from": "the Materials Project"}, {"formula": "K3TiF6", "space_group": "P2_1/c", "share_of_atoms": 0.333, "formation_energy_eV_per_atom": -3.361, "structure_is_by_analogy": true}], "energy_above_that_mixture_meV_per_atom": -47}, "measured": ["Measured at an unlisted temperature, in space group Fm-3m: a = 9.115 Å (Hoppe and Becker, Zeitschrift für anorganische und allgemeine Chemie 568, 126, 1989; COD 1540113). The relaxed volume is 0.3% smaller. The relaxed crystal is less symmetric than the measured one: its cell's shape differs by strains of up to 1.1%, and its atoms are displaced by up to 0.03 Å.", "Measured on Cs2KTiF6 (Fm-3m): volume 18.93 Å³/atom (diffraction)."], "structure": {"cell": {"a": 6.371, "b": 6.472, "c": 9.158}, "sites": [["Cs", "4i", 0, 0, 0.2513], ["K", "2b", 0, 0.5, 0.5], ["Ti", "2d", 0.5, 0, 0.5], ["F", "4j", 0.5, 0, 0.2803], ["F", "8n", 0.2142, 0.2798, 0]], "relaxed_in": "r²SCAN+U (U = 1.4 eV on Ti)", "before_relaxation": {"source": "a measured one from the Crystallography Open Database", "space_group": "Fm-3m", "cell": {"a": 9.115}, "sites": [["Cs", "8c", 0.25, 0.25, 0.25], ["K", "4a", 0, 0, 0], ["Ti", "4b", 0.5, 0.5, 0.5], ["F", "24e", 0.284, 0, 0]]}}, "notes_on_the_results": {"notes": ["The lowest orders that were compared lie within 1 meV per magnetic atom of each other, so in this method the crystal would order only below about 10 K, if at all, unless other pairs of spins couple more strongly.", "The crystal's relaxation began in space group Fm-3m with 10 atoms in the primitive cell, and didn't keep that symmetry.", "No other structure of this formula was found to lie lower.", "The magnetic order is undecided, since the lowest states are too close to rank with confidence.", "Occupations of the d shells' natural orbitals, out of 1 for each spin, with U = 1.4 eV on Ti: Ti, majority 0.99, 0.19, 0.17, 0.10 × 2 and minority 0.18, 0.17, 0.09 × 2, 0.07.", "The electrons with a U may settle in several states, and this is the lowest that a search found in this cell. The orbitals with a U have less symmetry than the starting structure, and the atoms were free to follow.", "The band gap is direct, at the zone-boundary point k = (0, 0, 1). Both edges of the gap belong to the majority spin. Here k is in the reciprocal axes of the conventional cell."]}, "run_times": {"relaxation_and_ground_state": ["r²SCAN+U single point (10 atoms, 4×4×4 k-mesh, spin-polarised): 13 s on 4 vCPUs (AMD EPYC).", "r²SCAN+U search for the lowest filling of the orbitals, 3 runs (10 atoms, 16 k-points, spin-polarised, light settings): 8 to 61 s each on 4 vCPUs (AMD EPYC), summing to 2.0 min.", "r²SCAN+U single point, 15 runs: from 5 s (10 atoms, 48 k-points, light settings) to 17 s (20 atoms, 24 k-points, spin-polarised, light settings) on 4 vCPUs (AMD EPYC), summing to 2.7 min.", "r²SCAN+U relaxation, 3 runs (10 atoms, spin-polarised): from 18 s (48 k-points, 7 steps) to 23 s (4×4×4 k-mesh, 5 steps) on 4 vCPUs (AMD EPYC), summing to 63 s.", "r²SCAN+U relaxation, 2 runs (spin-polarised, 2 steps): 11 s (10 atoms, 192 k-points) and 12 s (20 atoms, 96 k-points) on 16 vCPUs (AMD EPYC).", "r²SCAN+U single point with band energies (10 atoms, 192 k-points, bands at 76 k-points, spin-polarised): 14 s on 16 vCPUs (AMD EPYC).", "r²SCAN+U single point with band energies (10 atoms, 192 k-points, bands at 4 k-points, spin-polarised): 20 s on 4 vCPUs (AMD EPYC).", "Together these used 35 vCPU-minutes."]}}